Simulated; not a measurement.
{"title": "Dissociative adsorption, on bare TiN(100): Zr(NEtMe)₄ dissociates at its bond to NEtMe", "sort": "dissociative adsorption", "process": "Steps of this sort occur in chemical vapour and atomic layer deposition. These molecules and this surface are one of many combinations that were calculated for comparison, and need not be a working process.", "equation": "Zr(NEtMe)₄ → Zr(NEtMe)₃* + NEtMe*", "notation": "A star marks what is bound to the surface. NEtMe is ethylmethylamido.", "surface": "bare TiN(100)", "molecules": ["Zr(NEtMe)₄, tetrakis(ethylmethylamido)zirconium (TEMAZ)"], "series": [{"series": "on several surfaces: Zr(NEtMe)₄ dissociates at its bond to NEtMe", "what_changes": "the surface", "here": "bare TiN(100)"}, {"series": "on bare TiN(100): M(NEtMe)₄ dissociates at its bond to NEtMe", "what_changes": "the central atom M", "here": "Zr"}, {"series": "on bare TiN(100): ZrL₄ dissociates at its bond to L", "what_changes": "the ligand L", "here": "NEtMe"}], "method": {"slab": "The slab was cut from the bulk crystal, with 4 atomic layers. The lowest 2 are held at the bulk's places. The cell has r²SCAN+rVV10's own lattice constants. For this record DFT relaxed all but the 52 held atoms of the slab's 104 (Ti₅₂N₅₂), in a periodic cell of 10.77 by 10.77 Å at 90° (1.16 nm²) that is 27.5 Å high.", "dft": "Plane-wave PAW DFT in our DFT code, with a cutoff of 510 eV (around which the plane waves fade out), a 3×3 mesh of k-points centred on Γ, Gaussian smearing of 0.2 eV and a dipole correction. Each gas is one molecule in a box, at the same cutoff. Structures were converged on r²SCAN+rVV10's own forces, to 0.03 eV/Å unless a doubt says otherwise, by our optimiser, in which a learned potential only chooses the next point. Each energy is then a single point with a search for lower electronic states, magnetic ones included. The values in rev-vdW-DF2 and RPBE are such single points on r²SCAN+rVV10's structures, and not those methods' own minima or saddles. RPBE has no dispersion term, so can put a state that dispersion binds, as it does a large adsorbed molecule, far too high.", "search": "Paths were searched with the potential PET-MAD (PET-MAD-S 1.6, learned from r²SCAN without spin), with D3(BJ) added. From 8 choices of reacting atoms it relaxed 328 poses with the bonds half made, tried to climb from 42 of them to saddles, and drove the bonds from 20 other starts, and found 17 paths, repeats included. The choices were of these sorts: with the molecule's Zr brought to an N atom bonded to five Ti, and its N to a Ti atom bonded to five N; over one Ti atom; with the molecule's Zr brought to a Ti atom bonded to five N, and its N to a Ti atom bonded to five N; with only the ligand brought to a Ti atom bonded to five N. A second learned potential made 192 further searches for saddles and relaxed 200 poses of the adsorbed gas. The path that is given began as the second potential's proposal. 8 of the lowest paths were then tried in DFT. The record gives one that runs downhill from the gas if there is one, and otherwise the lowest, preferring those without side reactions. Each saddle has a negative curvature in DFT, and was followed down on both sides. A lower path, or another reaction altogether, may exist. Any barrier between the gas and the path's start wasn't searched for in DFT.", "zero_point_terms": "They are harmonic, from the vibrations of 18 atoms at and around the reacting bonds, with all the others held. Each is for r²SCAN+rVV10's own states, and needn't suit a method whose value is between others. None is given for a value whose free molecule isn't wholly among those atoms.", "warnings": "The optimiser's points go through the program's interface for dynamics, which can warn of a trajectory's energy whenever the search jumps to an unrelated structure. A real change of electronic state at a given structure shows against its single point, and is then listed as a doubt."}, "known_errors": ["This sort of step missed our check against measurements. Against 10 barriers from the gas to the dissociation of H₂, CH₄ and NH₃ on elemental metals, derived from experiments, r²SCAN+rVV10 was off by 0.34 eV on average (55% of their mean size), and too low in 9. Of 24 differences over 0.3 eV between those cases, r²SCAN+rVV10 had the right sign in 24, and was off by 0.26 eV (35%) on average. Most of the references are for a rigid face, where ours relaxes. That of H₂ on Ru is on the way in from the gas, where ours is a later saddle. No precursor was checked.", "In 97 random steps of this kind, searched with one potential, a second search with twice the tries found a path more than 0.1 eV lower, or one with no barrier, in 16, where barriers averaged 0.9 eV. Three slower ones hadn't ended, and neither search can find a mechanism that wasn't among its routes.", "On our structures, mostly of non-metals, VASP's single points repeated 133 of r²SCAN+rVV10's barriers to 0.008 eV on average (1% of their mean size), and 159 reaction energies to 0.012 eV (1%). A finer k-mesh moved such values by under 0.01 eV on average (under 1%), and by 0.17 eV at most.", "Reactions weren't tested so.", "Energies are electronic ones, extrapolated to no smearing, with no zero-point, thermal or entropy terms and no spin–orbit coupling. They hold for this slab and coverage, and the slab's size wasn't varied for this case."], "doubts": ["Some of these results are doubtful; see the notes after them."], "reacting_bonds": {"site_and_mechanism": "with only the ligand brought to a Ti atom bonded to five N", "bonds_to_break": ["Zr105–N120"], "pairs_that_the_search_drew_together": ["N120–Ti90"]}, "outcome": "One saddle was found on the path.", "values": [{"quantity": "barrier, for a later part of the step", "definition": "The energy of the saddle less that of the adsorbed complex. The path itself starts 0.36 eV above the latter, and no barrier between those two was calculated.", "eV": {"r²SCAN+rVV10": 1.1, "rev-vdW-DF2": 1.04, "RPBE": 1.04}, "agreement": "The slab's 2 methods with dispersion span 0.06 eV, or 5% of r²SCAN+rVV10's value.", "zero_point_term_to_add_eV": {"r²SCAN+rVV10": 0.0}}, {"quantity": "saddle's energy from the gas, for a later part of the step", "definition": "The energy of the saddle less that of the reactants apart. It's negative where the saddle lies below the gas's level.", "eV": {"r²SCAN+rVV10": -1.93, "rev-vdW-DF2": -1.45, "RPBE": 2.32}, "agreement": "The slab's 2 methods with dispersion agree on the sign, and span 0.48 eV, or 25% of r²SCAN+rVV10's value. RPBE, without dispersion, has the opposite sign to r²SCAN+rVV10."}, {"quantity": "reverse barrier, for a part of the step", "definition": "The energy of the saddle less that of the path's end.", "eV": {"r²SCAN+rVV10": 0.54, "rev-vdW-DF2": 0.52, "RPBE": 0.7}, "agreement": "The slab's 2 methods with dispersion span 0.02 eV, or 4% of r²SCAN+rVV10's value.", "zero_point_term_to_add_eV": {"r²SCAN+rVV10": 0.03}}, {"quantity": "largest rise", "definition": "Each method's own largest rise from one state to a later one, between the reactants and the products, among the states that it calculated. In r²SCAN+rVV10 it's from the adsorbed complex to the saddle.", "eV": {"r²SCAN+rVV10": 1.1, "rev-vdW-DF2": 1.04, "RPBE": 2.32}, "agreement": "The slab's 2 methods with dispersion span 0.06 eV, or 5% of r²SCAN+rVV10's value.", "zero_point_term_to_add_eV": {"r²SCAN+rVV10": 0.0}}, {"quantity": "adsorption energy", "definition": "The energy of the adsorbed complex less that of the reactants apart. It's negative where the gas binds, before it reacts. Only places near the reacting sites were searched.", "eV": {"r²SCAN+rVV10": -3.03, "rev-vdW-DF2": -2.48, "RPBE": 1.28}, "agreement": "The slab's 2 methods with dispersion agree on the sign, and span 0.55 eV, or 18% of r²SCAN+rVV10's value. RPBE, without dispersion, has the opposite sign to r²SCAN+rVV10."}, {"quantity": "reaction energy", "definition": "The energy of the path's end less that of the reactants apart. It's negative where the step releases energy. The product is the minimum in which this path ends, and may not be the lowest.", "eV": {"r²SCAN+rVV10": -2.47, "rev-vdW-DF2": -1.96, "RPBE": 1.62}, "agreement": "The slab's 2 methods with dispersion agree on the sign, and span 0.51 eV, or 21% of r²SCAN+rVV10's value. RPBE, without dispersion, has the opposite sign to r²SCAN+rVV10."}, {"quantity": "reaction energy to the lowest product found", "definition": "The same equation's energy, to the lowest product of a separate search over sites and conformers, which a learned potential proposed and DFT relaxed. No path to that product was calculated. This case's series take this value. Its route or site, before it relaxed: with the molecule's Zr brought to a Ti atom bonded to five N, and its N to a Ti atom bonded to five N. In it Ti82 is bonded to N69, N94, N95, N103 and N104; Ti86 is bonded to N120, N99, N95, N93, N94 and N73; Zr105 is bonded to N132, N104, N144, N108 and C133; N120 is bonded to C121, C119 and Ti86.", "eV": {"r²SCAN+rVV10": -2.78, "rev-vdW-DF2": -2.31, "RPBE": 1.2}, "agreement": "The slab's 2 methods with dispersion agree on the sign, and span 0.47 eV, or 17% of r²SCAN+rVV10's value. RPBE, without dispersion, has the opposite sign to r²SCAN+rVV10."}], "notes": ["No rate is given, since the barrier or the vibrations that were calculated don't support one."], "states": {"about": "All of these are r²SCAN+rVV10's, unless a key names another method. An atom's number is its place in the cell, and a bonded neighbour is any atom within about 1.3 times the sum of the covalent radii, which at a saddle can be a mere contact. Energies count from the surface before the step, with any arriving gas far away. An imaginary wavenumber is from DFT's curvature along a direction that the optimiser's model gave, so its size is a lower limit. Where a molecule has no bound empty level, its LUMO is a state of its box. A d band's centre is taken from 10 eV below the Fermi level to 5 eV above. The dipole is the whole cell's, and is positive where its positive end is on top.", "in_order": [{"state": "the surface before the step", "is": "a minimum", "bonded_neighbours_Å": {"Ti90": "N77 2.00, N99 2.12, N100 2.12, N98 2.12, N103 2.12"}, "bader_charges_e": {"Ti90": 1.84}, "work_function_eV": 2.79, "d_band_centres_from_the_fermi_level_eV": {"Ti90": 0.6}, "dipole_e_Å": -0.14}, {"state": "the arriving gas", "is": "a molecule of ZrC₁₂H₃₂N₄", "lengths_Å": {"Zr105–N120": 2.05}, "bonded_neighbours_Å": {"Zr105": "N120 2.05, N108 2.06, N144 2.07, N132 2.08, C121 2.89", "N120": "C119 1.45, C121 1.45, Zr105 2.05"}, "bader_charges_e": {"Zr105": 2.36, "N120": -1.26}, "homo_lumo_gap_eV": {"r²SCAN+rVV10": 3.95}}, {"state": "the adsorbed complex", "is": "a minimum off the path, the lowest that was found with the gas whole, which may lie at another site", "energy_eV": -3.03, "lengths_Å": {"Zr105–N120": 2.26, "Zr105–N94": 2.32, "Zr105–Ti82": 3.01}, "bonded_neighbours_Å": {"Ti82": "N104 2.06, N69 2.10, N95 2.13, N103 2.13, N94 2.21, N144 2.34", "N94": "Ti81 2.13, Ti86 2.14, Ti60 2.17, Ti80 2.20, Ti82 2.21, Zr105 2.32", "Zr105": "N108 2.13, N144 2.17, N132 2.25, N120 2.26, N94 2.32", "N120": "C121 1.47, C119 1.48, Zr105 2.26, Ti86 2.31"}, "bader_charges_e": {"Ti82": 1.8, "N94": -1.91, "Zr105": 2.28, "N120": -1.24, "sum over the atoms from the gas": -0.32}, "work_function_eV": 2.35, "dipole_e_Å": 0.11, "other_bonds_since_the_reactants": "Ti81–N132, Ti82–N144, Ti86–N120 and N94–Zr105 formed"}, {"state": "the path's start", "is": "a minimum", "energy_eV": -2.67, "lengths_Å": {"Zr105–N120": 2.47, "N120–Ti90": 3.67}, "other_bonds_since_the_reactants": "Ti80–N144, Ti81–N120, Ti86–N132 and N94–Zr105 formed, and Zr105–C121 parted"}, {"state": "the saddle", "is": "a saddle", "energy_eV": -1.93, "lengths_Å": {"Zr105–N120": 3.56, "N120–Ti90": 2.7}, "imaginary_wavenumber_per_cm": 113, "bonded_neighbours_Å": {"Ti90": "N77 2.04, N99 2.08, N98 2.12, N103 2.13, N100 2.15", "Zr105": "N108 2.08, N94 2.15, N132 2.17, N144 2.17, C145 2.71, C107 2.82", "N120": "C121 1.45, C119 1.46, Ti81 2.24"}, "bader_charges_e": {"Ti90": 1.87, "Zr105": 2.13, "N120": -1.2, "sum over the atoms from the gas": -0.42}, "work_function_eV": 2.22, "dipole_e_Å": 0.21, "other_bonds_since_the_reactants": "Ti80–N144, Ti81–N120, Ti86–N132 and N94–Zr105 formed, and Zr105–C121 parted"}, {"state": "the path's end", "is": "a minimum", "energy_eV": -2.47, "lengths_Å": {"Zr105–N120": 4.9, "N120–Ti90": 2.0}, "bonded_neighbours_Å": {"Ti90": "N120 2.00, N99 2.09, N100 2.10, N103 2.14, N98 2.15, N77 2.29", "Zr105": "N108 2.07, N144 2.16, N94 2.16, N132 2.17, C145 2.75, C107 2.84", "N120": "C121 1.45, C119 1.45, Ti90 2.00"}, "bader_charges_e": {"Ti90": 1.99, "Zr105": 2.08, "N120": -1.17, "sum over the atoms from the gas": -0.41}, "work_function_eV": 2.22, "dipole_e_Å": 0.21, "other_bonds_since_the_reactants": "Ti80–N144, Ti86–N132 and N94–Zr105 formed, and Zr105–C121 parted"}]}, "structures": {"about": "Positions in Å of the reacting groups and the atoms that hold them, with the vacuum along +z. The slab is periodic in its plane, so two bonded atoms may be printed a cell apart. The minima and saddles are r²SCAN+rVV10's.", "the path's start": "N77 5.80 3.31 10.22; Ti80 10.79 -0.10 12.36; Ti81 8.22 1.68 12.44; Ti86 1.71 2.50 12.39; Ti90 5.79 3.33 12.21; N94 10.36 2.07 12.59; N98 6.19 1.25 12.34; N99 3.75 2.91 12.33; N100 5.38 5.40 12.37; N103 7.86 3.75 12.35; Zr105 10.52 1.81 14.74; C106 9.43 1.63 18.44; C107 10.62 2.00 17.55; N108 10.33 2.95 16.49; C109 10.07 4.28 16.95; H110 9.01 2.51 18.93; H111 8.63 1.17 17.85; H112 9.73 0.93 19.22; H113 11.01 1.07 17.11; H114 11.44 2.36 18.20; H115 10.02 4.97 16.10; H116 9.13 4.38 17.50; H117 10.87 4.65 17.62; C118 6.22 3.44 15.36; C119 7.68 3.02 15.32; N120 8.05 1.77 14.64; C121 7.15 0.73 15.14; H122 5.63 2.78 15.99; H123 5.70 3.50 14.40; H124 6.15 4.45 15.79; H125 8.27 3.84 14.88; H126 7.99 2.96 16.37; H127 7.19 0.62 16.24; H128 7.41 -0.25 14.71; H129 6.11 0.92 14.87; C130 13.39 4.07 16.55; C131 12.96 3.90 15.10; N132 12.70 2.53 14.63; C133 13.82 1.70 15.04; H134 14.41 3.73 16.72; H135 12.73 3.52 17.23; H136 13.35 5.13 16.81; H137 12.07 4.51 14.90; H138 13.78 4.35 14.49; H139 13.72 0.70 14.63; H140 13.89 1.59 16.13; H141 14.77 2.12 14.70; C142 12.71 -1.22 16.47; C143 12.19 -1.19 15.03; N144 11.06 -0.30 14.75; C145 9.90 -0.82 15.47; H146 13.62 -1.83 16.50; H147 12.00 -1.66 17.16; H148 12.96 -0.22 16.82; H149 11.90 -2.22 14.74; H150 13.03 -0.90 14.39; H151 10.15 -1.18 16.47; H152 9.39 -1.63 14.93; H153 9.14 -0.04 15.61", "the saddle": "N77 5.80 3.31 10.26; Ti80 10.75 -0.07 12.39; Ti81 8.16 1.72 12.48; Ti86 1.74 2.52 12.36; Ti90 5.82 3.28 12.30; N94 10.36 2.09 12.57; N98 6.17 1.19 12.24; N99 3.77 2.90 12.34; N100 5.39 5.39 12.39; N103 7.88 3.78 12.29; Zr105 10.70 2.00 14.69; C106 9.14 2.06 18.28; C107 10.40 2.37 17.47; N108 10.22 3.22 16.31; C109 9.95 4.60 16.62; H110 8.67 2.97 18.65; H111 8.41 1.52 17.68; H112 9.39 1.44 19.15; H113 10.84 1.41 17.15; H114 11.15 2.80 18.16; H115 9.94 5.19 15.70; H116 8.98 4.75 17.11; H117 10.72 5.02 17.28; C118 6.08 4.19 15.64; C119 7.36 3.44 15.26; N120 7.16 2.26 14.41; C121 6.53 1.22 15.20; H122 5.41 3.57 16.23; H123 5.55 4.54 14.75; H124 6.33 5.07 16.25; H125 8.03 4.12 14.74; H126 7.87 3.15 16.19; H127 7.20 0.78 15.96; H128 6.19 0.40 14.57; H129 5.66 1.57 15.77; C130 13.37 4.14 16.58; C131 13.10 3.96 15.09; N132 12.78 2.60 14.64; C133 13.85 1.70 15.06; H134 14.26 3.61 16.91; H135 12.53 3.80 17.17; H136 13.53 5.20 16.79; H137 12.28 4.62 14.79; H138 14.01 4.31 14.55; H139 13.69 0.70 14.65; H140 13.93 1.61 16.15; H141 14.81 2.07 14.68; C142 12.19 -1.06 16.68; C143 11.82 -1.15 15.20; N144 10.85 -0.16 14.71; C145 9.55 -0.36 15.34; H146 12.94 -1.82 16.91; H147 11.33 -1.24 17.33; H148 12.61 -0.08 16.92; H149 11.44 -2.16 14.98; H150 12.73 -1.03 14.61; H151 9.60 -0.46 16.43; H152 9.01 -1.23 14.93; H153 8.87 0.49 15.10", "the path's end": "N77 5.80 3.31 10.26; Ti80 10.75 -0.09 12.35; Ti81 8.22 1.67 12.27; Ti86 1.70 2.51 12.37; Ti90 5.78 3.35 12.55; N94 10.36 2.07 12.51; N98 6.21 1.25 12.39; N99 3.74 2.91 12.32; N100 5.38 5.40 12.34; N103 7.87 3.75 12.33; Zr105 10.59 1.94 14.66; C106 8.70 2.00 18.10; C107 10.02 2.33 17.41; N108 9.91 3.14 16.20; C109 9.68 4.54 16.47; H110 8.16 2.92 18.36; H111 8.06 1.40 17.46; H112 8.88 1.45 19.03; H113 10.52 1.38 17.15; H114 10.69 2.81 18.14; H115 9.53 5.08 15.54; H116 8.80 4.72 17.10; H117 10.54 4.99 17.00; C118 5.40 5.75 15.56; C119 6.45 4.73 15.14; N120 5.95 3.51 14.54; C121 6.30 2.37 15.36; H122 4.78 5.35 16.36; H123 4.75 6.02 14.73; H124 5.89 6.66 15.93; H125 7.19 5.24 14.47; H126 7.05 4.48 16.02; H127 7.40 2.27 15.46; H128 5.93 1.44 14.92; H129 5.89 2.45 16.38; C130 13.18 4.01 16.63; C131 12.95 3.92 15.13; N132 12.67 2.57 14.61; C133 13.71 1.66 15.09; H134 14.13 3.57 16.93; H135 12.37 3.51 17.18; H136 13.19 5.06 16.94; H137 12.12 4.58 14.84; H138 13.86 4.30 14.63; H139 13.59 0.68 14.63; H140 13.70 1.52 16.18; H141 14.69 2.07 14.82; C142 11.98 -1.11 16.73; C143 11.66 -1.19 15.24; N144 10.70 -0.21 14.73; C145 9.38 -0.45 15.30; H146 12.74 -1.85 16.97; H147 11.11 -1.32 17.35; H148 12.37 -0.13 17.00; H149 11.31 -2.20 14.99; H150 12.60 -1.06 14.68; H151 9.39 -0.56 16.39; H152 8.87 -1.32 14.86; H153 8.69 0.39 15.06"}, "notes_on_the_results": {"doubts": ["At the path's start Zr105–N120 lengthened by over a fifth already. No saddle was located for that, and one may lie higher.", "In the saddle the molecule comes within 2.0 Å of its periodic image, so the values are those of a crowded layer."]}, "run_times": ["search for the step's paths with the learned potential PET-MAD and D3(BJ) (153 atoms): 11,119 s on 16 vCPUs (AMD EPYC).", "first guesses at the step's saddles with the learned potential PET-MAD and D3(BJ) (153 atoms): 877 s on 16 vCPUs (AMD EPYC).", "searches for saddles and their ends with a learned potential, and not DFT, 3 runs (153 atoms): 44 to 697 s each on one shared H100.", "turning groups about their bonds, with no energies: 3 s on 4 vCPUs (AMD EPYC).", "relaxations with a learned potential, and not DFT, 2 runs (153 atoms): 55 to 100 s each on one shared H100.", "checks of the proposed structures with the learned potential PET-MAD and D3(BJ), 2 runs (153 atoms): 26 to 420 s each on 8 vCPUs (AMD EPYC, Intel Xeon).", "r²SCAN+rVV10 relaxation in our DFT code, with the learned potential PET-MAD choosing the steps, 9 runs (104 to 153 atoms): 175 to 1,084 s each on 16 vCPUs (AMD EPYC, Intel Xeon).", "r²SCAN+rVV10 single point in our DFT code, with a search for lower electronic states, 12 runs (104 to 153 atoms): 692 to 2,906 s each on 16 vCPUs (AMD EPYC, Intel Xeon, Intel Xeon 6975P-C).", "r²SCAN+rVV10 relaxation of a molecule in our DFT code, with the learned potential PET-MAD choosing the steps (49 atoms): 423 s on 16 vCPUs (AMD EPYC 9755).", "r²SCAN+rVV10 single point of a molecule in our DFT code, with a search for lower electronic states (49 atoms): 64 s on 16 vCPUs (AMD EPYC).", "r²SCAN+rVV10 search for saddles and their ends in our DFT code, with the learned potential PET-MAD choosing the steps (153 atoms): 5,656 s on 16 vCPUs (AMD EPYC).", "search for the lowest product with the learned potential PET-MAD and D3(BJ) (153 atoms): 1,178 s on 16 vCPUs (AMD EPYC).", "rev-vdW-DF2 single point in our DFT code, with a search for lower electronic states, 2 runs (104 to 153 atoms): 595 to 814 s each on 16 vCPUs (AMD EPYC, Intel Xeon).", "RPBE single point in our DFT code, with a search for lower electronic states, 2 runs (104 to 153 atoms): 424 to 486 s each on 16 vCPUs (AMD EPYC).", "rev-vdW-DF2 single point of a molecule in our DFT code, with a search for lower electronic states (49 atoms): 58 s on 16 vCPUs (Intel Xeon).", "RPBE single point of a molecule in our DFT code, with a search for lower electronic states (49 atoms): 48 s on 16 vCPUs (Intel Xeon).", "rev-vdW-DF2 single points on 3 structures in our DFT code, with a search for lower electronic states (153 atoms): 1,519 s on 16 vCPUs (AMD EPYC).", "RPBE single points on 3 structures in our DFT code, with a search for lower electronic states (153 atoms): 1,380 s on 16 vCPUs (Intel Xeon).", "r²SCAN+rVV10 force constants by finite differences in our DFT code, 5 runs (49 to 153 atoms): 1,248 to 9,920 s each on 16 vCPUs (AMD EPYC, Intel Xeon)."]}